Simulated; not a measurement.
{"formula": "MgFeTiO4", "space_group": "P4_1", "property": "band gap", "method": {"name": "HSE06, without phonons or spin–orbit coupling", "program": "dft", "known_error": "In our tests on 44 magnetic insulators of 3d metals, HSE06 missed the measured gap, mostly an edge of absorption, by 0.7 eV on average, and was usually too wide."}, "notes": ["The least direct gap is taken within one spin.", "Excitations within a partly filled d shell can absorb light far below this gap.", "The remaining notes are on the crystal's structure and ground state.", "r²SCAN+U can choose the wrong magnetic order, or give one to a crystal that really has none.", "With a U, an order of the d orbitals can distort a crystal far more than it really does."], "caution": "The crystal's structure or ground state is in some doubt; see the notes after the results.", "values": {"band_gap_eV": 2.64, "gap_type": "indirect", "valence_top_at": "M", "conduction_bottom_at": "Γ", "least_direct_gap_eV": 2.76, "least_direct_gap_at": "Γ", "sizes_of_the_largest_moments_within_atomic_spheres_μB": {"Fe": 3.45}}, "structure": {"cell": {"a": 5.973, "c": 8.502}, "sites": [["Mg", "4a", 0.0002, 0.2517, 0], ["Fe", "4a", 0.2534, 0.5004, 0.7482], ["Ti", "4a", 0.2429, 0.7524, 0.1243], ["O", "4a", 0.0004, 0.2419, 0.2458], ["O", "4a", 0.009, 0.2505, 0.7529], ["O", "4a", 0.2404, 0.4952, 0.4958], ["O", "4a", 0.2507, 0.4955, 0.0035]], "relaxed_in": "r²SCAN+U (U = 2.5 eV on Fe and 1.4 eV on Ti)", "starting_structure": "a calculated one from the Open Quantum Materials Database"}, "ground_state": {"method": "r²SCAN+U", "program": "dft", "energy_above_hull_meV_per_atom": 14, "band_gap_eV": 2.26, "magnetic_order": "ferromagnetic", "kind_of_order_is_decided_in_this_method": false}, "notes_on_the_results": {"notes": ["Both edges belong to the minority spin.", "The remaining notes are on the crystal's structure and ground state.", "The crystal's structure is within 0.1 Å of space group P4_122.", "The crystal's relaxation began in space group P4_122 with 28 atoms in the primitive cell, and didn't keep that symmetry.", "The lowest calculated mixture of competing phases rests on the fitted energy of Fe, with which that metal's compounds are usually off by 0.1 eV for each of its atoms, and seldom by over 0.3. Alloys and other metal-rich compounds of Fe are left out in r²SCAN+U, and one of them might lower the mixture.", "The magnetic order is undecided, since the lowest states are too close to rank with confidence.", "The gap depends on the order: in r²SCAN+U and on the same k-points, another state, with opposed spins and no net moment, has a gap that is 0.21 eV wider."]}, "run_times": {"this_property": ["HSE06 single point with band energies, 2 runs (28 atoms, 32 k-points, bands at 3 k-points, spin-polarised): 1.8 to 2.3 min each on 16 vCPUs (AMD EPYC).", "PBEsol+U single point, 2 runs (28 atoms, 8 k-points, spin-polarised): 7 to 12 s each on 4 vCPUs (AMD EPYC).", "PBEsol+U search for the lowest filling of the orbitals (28 atoms, 8 k-points, spin-polarised, light settings): 56 s on 4 vCPUs (AMD EPYC).", "Together these used 70 vCPU-minutes."]}}